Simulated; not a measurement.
{"film": "amorphous Ga₂O₃", "defect": "one added Cl", "series": "Added Cl atoms in amorphous Ga₂O₃, from site to site", "method": "Plane-wave PAW DFT in our DFT code, at the one k-point (¼, ¼, ¼) and at the film's own fixed lattice. r²SCAN found the structures, with the middle of a smooth cutoff at 330 eV in the searches and then at 540 eV. HSE06, DD-PBE0 and HISS are single points at those structures, at 510 eV. DD-PBE0 has 1/ε∞ = 0.307 of exact exchange, by the film's calculated ε∞, and HISS is a double range-separated hybrid. An even number of electrons was relaxed without spin, and then tested for a lower magnetic state in r²SCAN, but not in the hybrids. \"HSE06, relaxed\" is no single point, but has each structure converged again in HSE06. At each charge DFT relaxed starting structures about the site. Where a first round of those gave a form of the wanted sort, with an even number of electrons, a learned potential proposed more. The lowest form of that sort was taken, which needn't be the lowest in the cell. Where hops were searched, it then settled, step by step, into any lower minimum that it reaches with its charge kept, either over less than 0.2 eV or, if that minimum is no hop away, by a way no higher than its lowest hop. The film wasn't annealed about it. Only the ion Cl⁻ was searched, between the film's atoms or in the place of an O that it pushes out. The first starts lay within about 3.5 Å of the chosen O, and were followed wherever they relaxed to. A formation energy has the Fermi level at the same method's conduction edge, counts Cl from ½Cl₂ at rest, and has Kumagai and Oba's correction for a charge's images. The edges are from a 2×2×2 mesh through Γ. Electrons that spread over more than a quarter of the atoms are the band's, and give no value. Atoms' charges and spins, lengths and harmonic wavenumbers are r²SCAN's, the last with all but the defect's own atoms held. A free energy adds the ideal gases, those atoms' modes and an O₂'s spin states, less the chosen O's three modes for each O of the film that those atoms include or replace, and no other change in the film's vibrations or edges. To see whether the glass itself had relaxed, each of r²SCAN's forms was undone and relaxed, which can miss a gain. A form one hop away wasn't, and may include one. It's the end of a hop that was recorded, and others may end lower. In, Ga and Zn count as bonded to O, F or N within 2.65, 2.35 and 2.5 Å, and to Cl within 0.35 more. Two anions are bonded within 2.1 Å, or 2.3 with Cl. A metal's count of O leaves out an added O₂. Its bond to O is broken or made if it passes that length by 0.15 Å on both sides. Coordinates are in Å from the middle of the defect's anions, or from the O that has most of a lone hole, as are a form's distances to the chosen site and to other forms. The film's change leaves out any atom that is added or taken out, with its bonds.", "film's_making": "The film is modelled by 8 cubic, periodic and stoichiometric cells of 180 atoms, with no surface and no hydrogen of their own. A learned potential cooled each from a melt, at 10 K/ps from 1,900 to 700 K, at no pressure. r²SCAN relaxed the cells to zero pressure, though a cube keeps a shear stress of about 1 GPa, and aged them: it put a vacancy (neutral, and +2) or a proton at each O, or a hydride beside each metal atom, relaxed, undid that and relaxed again, and kept any form that was over 0.04 eV lower with no O–O or metal–metal bond. A wider search can still find lower ones. A sputtered or ALD film isn't made so, and its structure may differ.", "known_errors": "At 30 sites of ten such defects in three compositions, r²SCAN's search was repeated with up to twice the starts and other random shakes. Of their 55 forms, 51 kept their energy within 0.05 eV. The other four differed by 0.3 to 0.5 eV (20 to 35% of r²SCAN's mean gap), two each way, so a search can miss a lower form. In cells four times as large, relaxed again in r²SCAN at the lower cutoff and with no new search, 55 formation energies moved by 0.13 eV, and 39 levels by 0.12 (root mean squares; both about 9% of that gap). Those of charged added O, of two holes and of two trapped electrons moved by up to 0.5. At the same structures, 16 r²SCAN levels differed in VASP by 0.04 eV, and 47 formation energies by 0.08 (root mean squares; 3 and 6% of that gap).", "lab_check": "No energy or level of this defect in an amorphous film was compared with a measurement, so those and their trends with composition are unchecked. In crystals, the enthalpies of making ZnCl₂, GaCl₃ and InCl₃ from their metals' oxides and Cl₂, with O₂ given off, were compared with measured ones, at 298 K and with r²SCAN's harmonic modes. HSE06's were 0.06 eV off for each Cl (a root mean square; 25% of these small enthalpies), within our bar of 0.2 eV, r²SCAN's 28%, DD-PBE0's 24% and HISS's 9%. HSE06's changes between metals were off by 12% of the measured changes, within our bar of 50%. None has dispersion, which would lower these open crystals, so errors may cancel there. HSE06's gap of amorphous InGaZnO₄ is 21% under measured ones, and DD-PBE0's and HISS's are 8 to 9% over.", "cell": {"atoms": "Ga72 O108", "side_Å": 12.74, "film's_density_g/cm³": 5.26}, "site": "cell 3, site 104, an O that was chosen at random, apart from its cell's others", "cell's_gap_eV": {"r²SCAN": 2.41, "HSE06": 3.58, "DD-PBE0": 4.88, "HISS": 4.64, "HSE06, relaxed": 3.61}, "calculated_static_permittivity_in_the_correction": 11.1, "charges": [{"charge": "−1", "starting_structures": "45", "it_is": "a chloride ion", "its_anions": [{"atom": "Cl", "its_metals_(and_how_many_O_each_has)": "Ga at 2.63 Å (4 O)", "Bader_charge_e": -0.72}], "from_the_chosen_site_Å": 6.14, "film's_change": {"furthest_move": "O by 2.25 Å", "move_over_0.5_Å": "5 O", "bonds_broken": "1 Ga–O", "bonds_made": "3 Ga–O"}, "atoms_within_3.5_Å_xyz": "Cl 0.00 0.00 0.00; Ga 0.11 2.35 1.18; Ga -2.37 -1.33 0.30; Ga -0.52 -0.47 2.68; Ga -0.09 -2.03 -1.88; Ga 1.18 -2.42 0.99; O -1.39 -1.86 1.74; O 1.65 -1.16 -2.15; O -0.31 1.35 2.61; O 1.16 -1.25 2.45; O -1.19 2.81 0.01; O -0.64 -0.45 -2.96; O -1.89 -2.12 -1.25; O 1.84 2.57 0.56; O -3.23 0.31 0.18; O 1.88 1.51 -2.21; O 0.62 -3.17 -0.57; Ga 2.91 0.04 -1.58; O 3.48 0.27 0.12", "its_own_atoms'_wavenumbers_cm⁻¹": [228, 201, 147], "formation_energy_eV": {"r²SCAN": -0.84, "HSE06": -0.69, "DD-PBE0": -1.29, "HISS": -1.19, "HSE06, relaxed": -0.72}, "of_which_the_images'_correction_in_r²SCAN_eV": 0.11, "to_add_for_a_free_energy_eV": {"against": "1 bar of Cl₂", "100 °C": 0.34}}], "notes": ["At charge −1, this is the form into which it settled while its hops were searched, 0.17 eV under the first search's lowest in r²SCAN."], "note_on_the_runs": "A run of rough relaxations has up to four, with the time of all and the steps of the longest.", "run_times": ["rough r²SCAN relaxations of a search, in our DFT code, 15 runs (180 to 181 atoms): 84 to 2,600 s each on 4 vCPUs (AMD EPYC, Intel Xeon).", "relaxations with a learned potential, and not DFT (181 atoms): 11 s on one shared H100.", "r²SCAN relaxation and single point, in our DFT code, 3 runs (180 to 181 atoms): 172 to 281 s each on 8 vCPUs (AMD EPYC, Intel Xeon).", "single points in HSE06, DD-PBE0, HISS, with the search for lower states, in our DFT code, 2 runs (181 atoms): 41 to 50 s each on one H100.", "HSE06 relaxation and single point, in our DFT code, 2 runs (181 atoms): 23 to 27 s each on one H100.", "r²SCAN force constants by finite differences, in our DFT code, 3 runs (180 to 181 atoms): 176 to 187 s each on 8 vCPUs (AMD EPYC).", "the molecule Cl₂ in each method, with its modes, in our DFT code (2 atoms): 120 s on 8 vCPUs (AMD EPYC).", "rough r²SCAN relaxations of a search, in our DFT code (180 atoms): 42 s on 8 vCPUs (AMD EPYC).", "single points in HSE06, DD-PBE0, HISS, with the search for lower states, in our DFT code (180 atoms): 44 s on one H200.", "HSE06 relaxation and single point, in our DFT code (180 atoms): 22 s on one H200.", "single points in r²SCAN, HSE06, DD-PBE0, HISS, with the search for lower states, in our DFT code (180 atoms): 117 s on one H200.", "single points in HSE06, with the search for lower states, in our DFT code (180 atoms): 40 s on one H200."]}